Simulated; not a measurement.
{"material": "amorphous Ta₇₂Al₂₈ oxide", "nominal_atomic_percent": {"Al": 8.7, "O": 68.94, "Ta": 22.36}, "how_its_cells_were_made": "The learned potential PET-MAD-S 1.6 cooled 6 melts of about 103 atoms (starting temperature 4000 to 4300 K) at 88 to 95 K/ps, with its pressure corrected to DFT's, to 45% of their starting temperature, and then to 300 K in a few ps. VASP, in r²SCAN+rVV10 without spin, then relaxed each glass's atoms and volume at 0 K. Springs kept the hot anions from pairing. So fast a quench leaves more disorder than a real glass has, and the composition may really crystallise or unmix.", "cell": "Number 3 of 6. One cell's values scatter about the glass's.", "atoms_in_the_cell": {"Al": 9, "O": 71, "Ta": 23}, "structure": {"method": "A learned potential's quench, last relaxed in r²SCAN+rVV10 by our DFT code.", "cubic_cell_side_angstrom": 11.153, "positions_angstrom": {"Al": [[3.44, 3.71, 1.67], [8.99, 4.83, 6.38], [11.02, 0.03, 11.0], [9.77, 6.42, 9.0], [0.82, 6.71, 6.55], [5.58, 2.45, 3.0], [4.41, 4.34, 8.93], [2.51, 10.81, 9.62], [9.71, 8.62, 3.46]], "O": [[5.91, 11.1, 6.15], [5.41, 3.79, 10.26], [7.32, 9.62, 0.38], [7.24, 2.08, 7.17], [6.13, 7.34, 5.15], [3.58, 0.18, 7.03], [0.65, 10.22, 1.18], [4.71, 6.03, 8.64], [0.47, 1.1, 3.21], [4.0, 7.76, 10.73], [6.43, 8.28, 9.43], [9.17, 6.41, 7.12], [10.15, 4.24, 1.66], [6.97, 5.26, 3.72], [9.06, 8.12, 8.84], [10.32, 6.64, 10.74], [10.82, 7.76, 2.43], [6.43, 9.41, 3.82], [4.82, 2.99, 7.77], [10.96, 8.25, 6.62], [6.95, 3.24, 1.92], [3.9, 5.33, 1.17], [2.87, 5.99, 4.09], [1.89, 3.13, 1.14], [8.07, 2.6, 10.51], [4.55, 4.53, 5.69], [7.33, 10.91, 8.84], [2.89, 2.52, 5.77], [0.37, 6.6, 4.8], [1.3, 3.61, 3.64], [10.48, 10.15, 3.8], [1.53, 4.86, 6.35], [3.09, 10.63, 0.07], [8.25, 8.61, 2.51], [1.55, 8.98, 3.95], [3.85, 9.52, 5.12], [1.23, 10.41, 6.87], [4.79, 8.6, 7.2], [9.74, 1.46, 8.54], [3.14, 1.29, 9.38], [9.5, 10.35, 7.25], [2.31, 7.62, 6.73], [10.63, 1.14, 5.75], [1.17, 2.15, 7.66], [5.79, 0.81, 11.02], [0.28, 6.01, 8.22], [5.93, 7.22, 2.16], [10.05, 3.79, 7.35], [10.9, 1.59, 0.69], [1.1, 5.87, 1.87], [4.02, 3.45, 3.35], [8.52, 0.17, 2.48], [9.58, 10.36, 10.5], [8.76, 6.08, 2.32], [2.67, 4.06, 8.78], [8.28, 0.37, 5.16], [3.14, 9.35, 8.77], [7.4, 9.22, 6.65], [8.84, 7.83, 4.8], [6.42, 2.69, 4.53], [2.96, 0.2, 2.62], [11.09, 3.68, 9.75], [5.88, 0.7, 2.63], [5.12, 9.72, 1.54], [4.58, 2.38, 1.3], [8.73, 5.01, 9.31], [2.88, 7.93, 2.15], [9.5, 2.51, 3.22], [9.27, 4.58, 4.68], [7.27, 4.69, 6.61], [0.77, 11.08, 9.46]], "Ta": [[0.33, 2.76, 2.06], [10.49, 6.19, 1.34], [2.77, 4.11, 4.78], [1.51, 7.07, 3.42], [4.26, 7.14, 1.3], [6.35, 2.56, 0.11], [8.48, 4.25, 3.05], [9.16, 8.3, 6.76], [0.93, 4.11, 8.05], [2.84, 9.38, 6.76], [1.29, 10.51, 2.86], [7.04, 10.22, 2.17], [6.02, 3.47, 6.17], [9.38, 3.25, 9.22], [5.69, 9.25, 5.57], [7.56, 0.26, 6.97], [8.07, 9.55, 9.84], [11.0, 0.47, 7.45], [7.15, 7.16, 3.61], [9.67, 0.77, 4.02], [4.32, 0.2, 1.2], [4.74, 7.86, 8.97], [3.2, 1.84, 7.6]]}}, "density": {"method": "The volume that VASP's r²SCAN+rVV10 gave after the learned potential's quench.", "known_error": "It was 4% from the measured density (root mean square) in 45 oxide glasses and dense films.", "g_per_cm3": 6.63}, "thermal_conductivity": {"method": "Calculated by the harmonic theory of Allen and Feldman, in r²SCAN+rVV10 without spin, by our plane-wave PAW DFT code. That relaxed the cell's atoms again at its volume, to 0.003 eV/Å, and found its force constants by perturbation theory, at 500 eV and Γ. They were interpolated to 4×4×4 wavevectors, with the long-ranged forces of the Born charges. A mode's diffusivity sums its couplings to the others by the heat flux, and we gave that sum's delta function a Gaussian's standard deviation of 1.1 meV, which is four spacings of the lower half of the modes. The modes have Bose–Einstein statistics, and the structure is frozen at every temperature. Anharmonicity, the long free paths of sound waves, any electrons' heat and a film's interfaces are left out.", "known_error": "It usually reads low, and it failed its check on films. For about 55 bulk oxide glasses at room temperature, it gave a median 0.8 of the measured value, and 0.65 to 1.1 for eight in ten. About a quarter of those were measured as diffusivities, which we multiplied by our own heat capacities. For 19 oxide and nitride films the median was 0.8 too, but that range was 0.5 to 1.6, and it predicted the changes between one laboratory's films no better than assuming none. In–Zn and In–Ga–Zn oxides read 0.45 to 0.75, and no oxide of Hf or Zr could be checked. Other temperatures are nearly unchecked, and the cold values can be much lower still, as Si₃N₄'s was at 100 K.", "at_300_k_w_per_m_k": 0.678, "along_x_y_and_z_at_300_k_w_per_m_k": [0.715, 0.686, 0.633], "by_temperature_w_per_m_k": {"100 K": 0.348, "150 K": 0.47, "200 K": 0.559, "250 K": 0.627, "300 K": 0.678, "400 K": 0.748, "500 K": 0.79, "600 K": 0.817}}, "dielectric_response": {"method": "Perturbation theory in r²SCAN+rVV10 by our DFT code, on a shifted 2×2×2 mesh, with the ions' part from the harmonic modes at Γ. One soft mode can dominate that part in a cell.", "known_error": "These weren't themselves checked against measurements. In 356 oxide cells both constants were a median 2% above those of a method in VASP, whose static constant erred by about 25% against measured oxides. That one was 1.6 to 1.8 times too high for five of nine films with much La or Zr, and only 0.4 to 0.6 of the four highest measured constants, those of Nb₂O₅, SrTa₂O₆, LaLuO₃ and a bismuth borate.", "electronic_dielectric_constant": 3.83, "static_dielectric_constant": 14.4, "mean_born_charges_e": {"Al": 3.26, "O": -2.29, "Ta": 5.79}}, "run_times": ["r²SCAN+rVV10 relaxation, perturbation theory with a field and Allen–Feldman sums in our DFT code (103 atoms): 604 s on 16 vCPUs (AMD EPYC)."]}